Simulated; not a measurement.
{"material": "amorphous Hf₄₆Al₂₉Ta₂₅ oxide", "nominal_atomic_percent": {"Al": 9.73, "Hf": 15.44, "O": 66.44, "Ta": 8.39}, "how_its_cells_were_made": "The learned potential PET-MAD-S 1.6 cooled 6 melts of about 99 atoms (starting temperature 3900 to 4500 K) at 87 to 99 K/ps, with its pressure corrected to DFT's, to 45% of their starting temperature, and then to 300 K in a few ps. VASP, in r²SCAN+rVV10 without spin, then relaxed each glass's atoms and volume at 0 K. Springs kept the hot anions from pairing. So fast a quench leaves more disorder than a real glass has, and the composition may really crystallise or unmix.", "cells": 6, "density": {"method": "The volume that VASP's r²SCAN+rVV10 gave after the learned potential's quench.", "known_error": "It was 4% from the measured density (root mean square) in 45 oxide glasses and dense films.", "g_per_cm3": 7.66}, "thermal_conductivity": {"method": "Calculated by the harmonic theory of Allen and Feldman, in r²SCAN+rVV10 without spin, by our plane-wave PAW DFT code. That relaxed each cell's atoms again at its volume, to 0.003 eV/Å, and found its force constants by perturbation theory, at 500 eV and Γ. They were interpolated to 4×4×4 wavevectors, with the long-ranged forces of the Born charges. A mode's diffusivity sums its couplings to the others by the heat flux, and we gave that sum's delta function a Gaussian's standard deviation of 1.2 to 1.3 meV, which is four spacings of the lower half of the modes. The modes have Bose–Einstein statistics, and the structure is frozen at every temperature. Anharmonicity, the long free paths of sound waves, any electrons' heat and a film's interfaces are left out.", "known_error": "It usually reads low, and it failed its check on films. For about 55 bulk oxide glasses at room temperature, it gave a median 0.8 of the measured value, and 0.65 to 1.1 for eight in ten. About a quarter of those were measured as diffusivities, which we multiplied by our own heat capacities. For 19 oxide and nitride films the median was 0.8 too, but that range was 0.5 to 1.6, and it predicted the changes between one laboratory's films no better than assuming none. In–Zn and In–Ga–Zn oxides read 0.45 to 0.75, and no oxide of Hf or Zr could be checked. Other temperatures are nearly unchecked, and the cold values can be much lower still, as Si₃N₄'s was at 100 K.", "numerical_tests": "In tests on three to fourteen oxide cells each, other k-points, a higher cutoff or HSE06 moved the value at 300 K by under 2%. Twice the atoms moved Al₂O₃'s by 2%, and SiO₂'s by −1 ± 8%. VASP's force constants, with our own sum, agreed within 3% in two cells.", "cautions": ["Some of these results are doubtful; see the notes after them."], "at_300_k_w_per_m_k": 0.796, "its_standard_error_over_the_cells": 0.01, "by_cell_at_300_k_w_per_m_k": {"1": 0.823, "2": 0.817, "3": 0.765, "4": 0.834, "5": 0.782, "6": 0.758}, "thermal_diffusivity_at_300_k_mm2_per_s": 0.323, "by_temperature_w_per_m_k": {"100 K": 0.368, "150 K": 0.519, "200 K": 0.638, "250 K": 0.729, "300 K": 0.796, "400 K": 0.884, "500 K": 0.935, "600 K": 0.966}, "notes_on_the_results": {"cautions": ["In cells 2, 3 and 5, some interpolated modes away from Γ are imaginary, and are left out.", "In cell 3, halving or doubling the Gaussian changes the value at 100 K by 10%."]}}, "minimum_thermal_conductivity": {"method": "Cahill and Pohl's formula, for comparison, with the speeds of sound from Voigt's averages of VASP's r²SCAN+rVV10 elastic constants. For those a learned potential proposed how the ions follow a strain.", "known_error": "For about 75 oxides and nitrides, the value at 300 K was a median 1.0 times the measured one, and 0.7 to 1.6 for eight in ten. Such cells' Young's moduli average about a fifth under the measured ones, so the speeds are probably a tenth low.", "longitudinal_and_transverse_speeds_km_per_s": [4.89, 2.64], "at_300_k_w_per_m_k": 0.96, "at_high_temperature_w_per_m_k": 1.1}, "thermodynamics": {"method": "Our harmonic sums over the same r²SCAN+rVV10 modes of our DFT code, at constant volume.", "known_error": "They weren't checked against measurements. They leave out anharmonicity, expansion, the glass transition and the configurational entropy.", "heat_capacity_j_per_g_k": {"100 K": 0.127, "150 K": 0.193, "200 K": 0.247, "250 K": 0.289, "300 K": 0.321, "400 K": 0.364, "500 K": 0.389, "600 K": 0.404}, "vibrational_entropy_at_300_k_j_per_k_and_mole_of_atoms": 18.5, "zero_point_energy_mev_per_atom": 74.9}, "vibrations": {"method": "Our sums over the same harmonic r²SCAN+rVV10 modes and Allen–Feldman diffusivities of our DFT code, with the cells pooled. A participation ratio is 1 where all atoms share a mode's energy equally.", "known_error": "They weren't checked against measurements. In four cells of various glasses, VASP's wavenumbers agreed within about 5 cm⁻¹ (root mean square). So small a cell describes the lowest band poorly, and overstates a localised mode's participation ratio.", "columns": ["per cent of the modes", "their mean diffusivity in mm²/s", "per cent of the conductivity at 300 K", "their mean participation ratio at Γ", "per cent of the infrared intensity at Γ, by the Born charges of every cell"], "by_wavenumber_per_cm": {"0 to 100": [8.6, 0.539, 19.8, 0.21, 0.6], "100 to 200": [16.5, 0.336, 22.7, 0.27, 3.5], "200 to 300": [14.2, 0.278, 15.0, 0.38, 12.4], "300 to 400": [14.4, 0.305, 15.0, 0.37, 18.4], "400 to 500": [12.6, 0.276, 10.3, 0.33, 16.6], "500 to 600": [11.2, 0.27, 7.5, 0.29, 18.5], "600 to 700": [8.5, 0.283, 4.9, 0.26, 13.0], "700 to 800": [7.0, 0.283, 3.2, 0.24, 9.0], "800 to 900": [4.9, 0.21, 1.3, 0.15, 5.3], "900 to 1000": [1.7, 0.118, 0.2, 0.06, 2.2], "1000 to 1100": [0.3, 0.029, 0.0, 0.02, 0.5]}}, "dielectric_response": {"method": "Perturbation theory in r²SCAN+rVV10 by our DFT code, on a shifted 2×2×2 mesh, with the ions' part from the harmonic modes at Γ. One soft mode can dominate that part in a cell, so these are medians over every cell.", "known_error": "These weren't themselves checked against measurements. In 356 oxide cells both constants were a median 2% above those of a method in VASP, whose static constant erred by about 25% against measured oxides. That one was 1.6 to 1.8 times too high for five of nine films with much La or Zr, and only 0.4 to 0.6 of the four highest measured constants, those of Nb₂O₅, SrTa₂O₆, LaLuO₃ and a bismuth borate.", "electronic_dielectric_constant": 4.03, "static_dielectric_constant": 16.2, "mean_born_charges_e": {"Al": 3.07, "Hf": 4.92, "O": -2.31, "Ta": 5.65}}, "run_times": ["r²SCAN+rVV10 relaxation, perturbation theory with a field and Allen–Feldman sums in our DFT code, 6 runs (98 to 101 atoms): 550 to 804 s each on 16 vCPUs (AMD EPYC)."]}